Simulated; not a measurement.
{"formula": "Hg2CdS3", "space_group": "Cc", "property": "barrier to an ion's migration", "of": {"ion": "Cd", "charge": 2, "mechanism": "vacancy", "path": "the easiest"}, "method": {"name": "HSE06 in a supercell, on paths from nudged elastic bands in the learned potential PET-MAD", "program": "The DFT code, with UPET 0.3.1 and ASE 3.30 for the paths", "known_error": "In our tests on 21 barriers of charged defects in insulators, nearly all of them vacancies, HSE06 missed the measured one by 0.16 eV on average and was too low in 17, where r²SCAN missed by 0.13 eV."}, "notes": ["The barrier is the least energy, above the lowest form of one isolated vacancy, at which the hops that were found join into an endless path. The energy to make the vacancy, its binding to other defects, and zero-point motion are left out.", "The potential's own figures and the size corrections come from structures that the learned potential PET-MAD relaxed and DFT didn't. The potential was trained on r²SCAN, and has no notion of charge.", "Each energy has its own size correction, for the strain between the defect and its periodic copies, which the potential finds in a cell of 300 atoms. By a sum over point charges, the charge's interaction with its copies makes the barrier too high by about 0.5 eV divided by the static permittivity, which wasn't calculated.", "HSE06 samples the supercell's whole zone with a mesh of 4 k-points.", "The search follows a limited number of forms and hops, and can miss a lower path.", "Fixed settings of the search for hops, unless a run says otherwise: BFGS relaxes the defect's forms to 0.015 eV/Å or for 150 steps, whichever comes first. Each hop is first relaxed halfway along, in up to 5 of the roomiest ways past the atoms in between. Only hops that may bear on a barrier, and a few more, get a band, by one of those ways. Another way gets one only if its middle lies below that band's top, so a lower way can be missed. A band starts with 5 to 9 images between its ends, and has springs of 1 eV/Å² and the improved tangent. FIRE moves it to 0.3 eV/Å or for 25 steps, and then, with its top image climbing and looser limits for the others, to 0.04 eV/Å or for 80 steps. A band that passes a resting place is split there. A top image that hasn't settled is then moved on its own, by BFGS. A hop is given up if its ends relax to other places, if over 0.12 eV/Å is left on its top image, or if an atom jumps over 2.2 Å between images. In a larger cell BFGS relaxes each form and saddle to 0.01 eV/Å or for 110 steps, with a saddle kept from moving along its unstable mode, or along its band if none is found. It counts as lost there if its fastest atom's distance to one of its 4 nearest neighbours changes by over 0.3 Å. Any band still running 120 minutes into the search is stopped, and so is any relaxation at 180 minutes.", "Fixed settings of the denser bands in PET-MAD: up to 12 hops that still have no saddle, and may decide the easiest path or the barrier that was asked for, get such bands from two starts, and keep the lower. Those have 7 to 35 images between their ends, whatever number the run has set, and springs of 5 eV/Å². FIRE moves them whole for up to 250 steps, and only then do their top images climb, by BFGS. They are given up 220 minutes into the search, and in this potential the search's other two limits on time are 180 minutes longer than usual.", "Fixed settings of DFT's correction of a hop: it takes up to 10 quasi-Newton steps, which start from the potential's force constants and move no atom over 0.2 Å. They end once the next is predicted to change the energy by under 0.02 eV, or 0.06 after the last that is allowed, and that change is added. A saddle whose first forces reach 0.15 eV/Å (rms) is also tested by a step off it, if any step is left. HSE06 takes its own such steps after the semilocal functional's, from that one's geometry and force constants wherever it has settled the cell.", "The values leave out spin–orbit coupling."], "caution": "Some of these results are doubtful; see the notes after them.", "values": {"barrier_eV": 0.9, "path_crosses_the_crystal": "along c", "hops_calculated_in_DFT": [{"between": "two Cd sites", "length_Å": 4.16, "direction": "in the bc plane", "saddle_above_the_lowest_form_eV": 0.9}], "neighbours_of_the_moving_ion": {"at_the_limiting_saddle": "3 S at 2.45 to 2.66 Å, 2 more S at 3.04 Å and 2 Hg at 3.42 to 3.47 Å", "nearest_other_atom_there": "S at 3.73 Å", "nearest_S_there_had_they_not_moved": "2.16 to 2.81 Å", "nearest_S_when_it_is_on_its_lattice_site": "4 at 2.53 Å"}, "size_correction_in_the_barrier_eV": -0.08, "by_the_learned_potential_alone": {"barrier_eV": 0.69, "energies_along_the_limiting_hop_without_size_correction_eV": [0.0, 0.07, 0.26, 0.59, 0.76, 0.69, 0.44, 0.11, 0.0], "limiting_hop_bows_by_Å": 0.7}}, "structure": {"cell": {"a": 7.2, "b": 12.468, "c": 7.207, "beta": 109.52}, "sites": [["Hg", "4a", 0.0004, 0.0831, -0.0008], ["Hg", "4a", 0, 0.2507, 0.5], ["Cd", "4a", 0.4993, 0.0834, 0.4988], ["S", "4a", 0.3727, 0.4163, 0.1234], ["S", "4a", 0.3766, 0.0818, 0.1264], ["S", "4a", 0.3762, 0.249, 0.624]], "relaxed_in": "r²SCAN+rVV10", "starting_structure": "a calculated one from the Alexandria database"}, "ground_state": {"method": "r²SCAN+rVV10", "program": "dft", "energy_above_hull_meV_per_atom": 32, "magnetic_order": "none"}, "notes_on_the_results": {"notes": ["The supercell has 60 atoms and repeats every 11.8 Å, with the crystal's lattice held. The vacancy is made by removing Cd²⁺, against a uniform background charge, so no polaron goes with it. The lattice is r²SCAN+rVV10's, and HSE06's own could give another barrier. Nothing is added to HSE06 for the dispersion forces that the ground state's method has. The potential has no notion of charge, so its own energies may be those of another charge.", "For comparison, r²SCAN+rVV10 by the DFT code puts the limiting saddle 0.71 eV above the same form of the vacancy, with the same correction for the cell's size, where HSE06 has 0.90. r²SCAN+rVV10's forces were already small for the vacancy and the saddle, which it left as the potential had relaxed them.", "On the vacancy as the potential had relaxed it, HSE06 found forces of 0.06 eV/Å (rms), and took 1 step, which moved atoms by up to 0.13 Å. On the saddle as the potential had relaxed it, HSE06 found forces of 0.08 eV/Å (rms), and took 1 step, which moved atoms by up to 0.12 Å.", "Of 2 candidate hops, the potential has a finished band for each. With no correction for the cell's size, it has the limiting hop's top at 0.76 eV. The lowest hop that this calculation left to the potential is one of 5.88 Å, with its top at 1.64 eV.", "HSE06's barrier was sought only for the easiest path. In the semilocal functional, the easiest path takes 0.71 eV, and joining hops into one network in all three directions takes 1.53 eV, by a calculation that rests partly on structures which only the potential relaxed. The search tries no hop longer than 6.3 Å, and the 1.53 eV hop is nearly that long, so it may have missed a lower path. The 1.53 eV is by Cd's own sites alone, and a path by way of Hg's is probably lower.", "To the potential this lattice is squeezed, with a mean pressure of 1.1 GPa, which can shift its own values.", "In the supercell the potential has 0.76 eV for the saddle that limits its own easiest path, and on the same structures, with no atom moved, a second potential, PET-OMat, has 0.83 eV.", "The remaining notes are on the crystal's structure and ground state.", "In r²SCAN+rVV10, a gap as narrow as this crystal's is often half the real one, or less."]}, "run_times": {"this_property": ["HSE06 single point (12 atoms, 3×3×3 k-mesh): 27 s on 16 vCPUs (AMD EPYC).", "HSE06 single point, 4 runs (59 atoms, 4 k-points, charged cell): 70 to 79 s each on 32 vCPUs (AMD EPYC), summing to 5.0 min.", "r²SCAN+rVV10 single point (12 atoms, 3×3×3 k-mesh): 11 s on 4 vCPUs (AMD EPYC).", "r²SCAN+rVV10 single point, 2 runs (59 atoms, 4 k-points, charged cell): 18 to 25 s each on 16 vCPUs (AMD EPYC).", "The learned potential PET-MAD, relaxations and nudged elastic bands for a vacancy's hops, then single points of the smaller cell in PET-OMat (59 atoms, at least 2 paths, minima and saddles relaxed again with 299 atoms): 4.4 min on 16 vCPUs (AMD EPYC).", "The learned potential PET-MAD, finite-difference Hessian to precondition DFT's steps, 2 runs (59 atoms): 31 s each on 4 vCPUs (Intel Xeon).", "Together these used 4.2 vCPU-hours."]}}